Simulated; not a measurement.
{"formula": "Nd4Ni3O8", "space_group": "I4/mmm", "property": "orbital make-up of the electronic states", "method": {"name": "r²SCAN+U (U = 2.4 eV on Ni), with Löwdin's projections of the states", "program": "our DFT code", "known_error": "In our tests on eleven compounds of Cr to Ni, VASP's U, which acts on other orbitals than our DFT code's, gave the d states 1 to 9 points more of the valence edge, in one made the lowest empty state another band's, and moved the d states' centre up by up to 0.4 eV and the anion's p down by up to 0.6 in the five where those were compared, while another choice of orbitals often changes a share by 10 to 60% of itself."}, "notes": ["Our DFT code projects the states on free atoms' orbitals, made orthogonal by Löwdin's method, and our own script averages over energy, so counts and shares are approximate.", "A shell's centre is the mean energy of the middle 80% of its filled states, over all its element's atoms, and its marks are the means around their 10% and 90% points. Its count includes its share of the bonds, so a formally empty shell has one too.", "What a shell has below the lowest energy that is counted, as in the 2s bands of N, O and F, is left out, so its count can be short.", "Energies are from the valence-band top, and states are counted down to −12 eV. A shell may have gaps between its marks, so its centre is a mean and needn't be a level. Weight in a distant band can pull a mark far out, and the centre too.", "The U lowers the filled states of the shell that it acts on and raises the empty ones, so these figures depend on its size.", "The shares of the highest filled and the lowest empty state are means over any states that are degenerate with them. Those within 0.3 eV can differ, since a flatter band nearby can outweigh that state.", "The rest of the states lies in shells that aren't named, such as most elements' outer s, or in no orbital, as between the atoms. Most metals' empty p shells aren't projected on, so their neighbours' counts and shares take in part of that weight.", "The d shell of Nd is wide enough to take in part of the neighbours' states, so its weight in the filled states can be too high.", "The remaining notes are on the crystal's structure and ground state.", "Nd is calculated as trivalent, with its 4f electrons held in the core, so their moment and levels are left out. Its PAW file is pslibrary's, regenerated with an added f projector that was set by agreement with VASP.", "In our tests on oxides, the gap in r²SCAN with a U missed measured ones by 0.5 eV on average, and was about as often too wide as too narrow.", "r²SCAN+U can choose the wrong magnetic order, or give one to a crystal that really has none."], "caution": "The crystal's structure or ground state is in some doubt; see the notes after the results.", "structure": {"cell": {"a": 3.981, "c": 25.025}, "sites": [["Nd", "4e", 0, 0, 0.2987], ["Nd", "4e", 0, 0, 0.4337], ["Ni", "2a", 0, 0, 0], ["Ni", "4e", 0, 0, 0.1192], ["O", "4c", 0, 0.5, 0], ["O", "4d", 0, 0.5, 0.25], ["O", "8g", 0, 0.5, 0.1255]], "relaxed_in": "r²SCAN+U (U = 2.4 eV on Ni)", "starting_structure": "a measured one from the Crystallography Open Database"}, "values": {"filled_shells": {"Nd 5d": {"electrons_per_atom": 1.3, "centre_eV": -3.78, "lower_mark_eV": -5.5, "upper_mark_eV": -1.8}, "Ni 3d": {"electrons_per_atom": 8.5, "centre_eV": -2.57, "lower_mark_eV": -5.1, "upper_mark_eV": -0.9}, "O 2p": {"electrons_per_atom": 5.0, "centre_eV": -3.44, "lower_mark_eV": -5.5, "upper_mark_eV": -1.5}}, "shares_within_0.3_eV_of_the_valence_band_top_percent": {"Ni 3d": 66, "O 2p": 12, "Nd 5d": 8, "the rest": 14}, "shares_within_0.3_eV_of_the_conduction_band_bottom_percent": {"Ni 3d": 77, "Nd 5d": 11, "O 2p": 5, "the rest": 7}, "shares_of_the_highest_filled_state_percent": {"Ni 3d": 76, "O 2p": 4, "Nd 5d": 1, "the rest": 19}, "shares_of_the_lowest_empty_state_percent": {"Ni 3d": 68, "Nd 5d": 19, "O 2p": 5, "the rest": 8}}, "ground_state": {"method": "r²SCAN+U", "program": "our DFT code", "energy_above_hull_meV_per_atom": 134, "magnetic_order_without_4f_moments": "antiferromagnetic"}, "notes_on_the_results": {"notes": ["The remaining notes are on the crystal's structure and ground state.", "The lowest calculated mixture of competing phases rests on the fitted energy of Ni, with which that metal's compounds are usually off by 0.1 eV for each of its atoms, and seldom by over 0.3. Alloys and other metal-rich compounds of Ni are left out in r²SCAN+U, and one of them might lower the mixture."]}, "run_times": {"this_property": ["Our DFT code, r²SCAN+U single point with density of states (30 atoms, 180 k-points, 10×10×10 k-mesh for the density of states, spin-polarised): 5.2 min on 16 vCPUs (AMD EPYC)."]}}